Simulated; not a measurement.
{"reaction": "[Cu(H₂O)₄]⁺ + C₄H₄NO₂⁻ ⇌ [Cu(C₄H₄NO₂)(H₂O)] + 3 H₂O", "what": "Binding of C₄H₄NO₂⁻, to give Cu(I) with 1 × succinimidate, at a net charge of 0", "ligand": {"name": "succinimidate", "as_a_neutral_molecule": "C₄H₅NO₂", "SMILES_without_its_movable_protons,_and_with_its_donors_numbered": "[O:2]=C1CCC(=[O:3])[N-:1]1"}, "about": "An equilibrium in water at 25 °C and infinite dilution, of the sort that decides what wet etches, cleans and polishes dissolve and keep in solution. A complex here has one central atom, and is given in its lowest form found, with whatever number of bound waters that has. Ions and ligands are crossed to fill series, so many of these species would really precipitate, polymerise or react further, or form too slowly to be seen, and none of that is considered.", "series": ["Binding of C₄H₄NO₂⁻, to give M(I) with 1 × succinimidate, at a net charge of 0", "Binding of L, with a charge of −1, to give Cu(I) with 1 × L, at a net charge of 0", "Binding of C₄H₄NO₂⁻, to give Cu(I) with n × succinimidate, at a net charge of +1 − n"], "method": {"solvent": "There are two models of the water, both inside a continuum. The fuller one gives each solute 12 explicit outer waters, beyond any that are bound to its centre. The other has no outer waters. The continuum has no hydrogen bonds, and hydrates small or highly charged ions too weakly, so without outer waters a reaction that neutralises charge is often too favourable by many powers of ten.", "structures": "The learned potential OrbMol-v2, with a cheap continuum and corrections from DFT, searched the number of bound waters, the donors, the protons' places, the shape and the conformation. The lowest forms were then relaxed in B3LYP-D4 by PySCF, in C-PCM water with SMD's radii, with def2-SVP on H to F, def2-TZVP on heavier atoms (less the main groups' f functions), and diffuse functions on N, chalcogens and halogens. They were ranked by their free energy in ωB97M-V, the main method, less 8 kJ/mol for each bound water, which is our estimate of its gain from outer waters. The lowest was given outer waters, as were any close second and any likely form with one or two more bound waters, which may last only among outer ones. The lowest of those was then taken, by that method and the potential's vibrations, or by DFT's own where those were in doubt. It's used in every method. The model with no outer waters uses the form from which that cluster was begun, which needn't be its own lowest. Except under its clusters, a species is described below as it is with no outer waters.", "outer_waters": "The learned potential searched about 250 arrangements of the outer waters on that form, and B3LYP-D4 relaxed the whole of the likeliest cluster in which the solute keeps its protons and ligands. Its vibrations are from one-sided differences of DFT's forces, less the potential's estimate of their anharmonic error. A solute X has the chemical potential of X(H₂O)₁₂, less that of (H₂O)₁₂ at a twelfth of the liquid's concentration. One minimum so stands for the liquid's many arrangements. Bound waters may come off as it relaxes, which leaves more than 12 outer ones, and those further ones are subtracted at water's own chemical potential. The solute's conformation isn't searched again among the waters, so it may keep an inner hydrogen bond that they would really open. A free ligand, or an ion with only water's ligands, usually has the mean of two or three independent searches. Any CCSD(T) value with outer waters is ωB97M-V's, plus what CCSD(T) changes in the reaction without them, in which each proton is for this counted as H₃O⁺ less H₂O. There is none if a species has another form among the waters.", "free_energies": "All methods share the terms for nuclear motion: a rigid rotor with B3LYP-D4's unscaled harmonic vibrations, from differences of its forces, with Grimme's free-rotor entropy for modes under about 100 cm⁻¹. Small imaginary wavenumbers, which waters' nearly free turns often give, count as real. The terms include the spin's multiplicity and the symmetry number, which for a complex and its clusters is that of its donors on the nearest ideal polyhedron, halved if it's chiral and its ligand isn't. A linear complex has the whole molecule's, if that is larger. Other forms, conformers and orbital degeneracy aren't counted. Solutes are at 1 mol/L, and water is the pure liquid.", "energies": "Final energies are single points by PySCF, in the def2-TZVPD basis with density fitting, in SMD's continuum of water at 25 °C, with SMD18's radii for Br and I and at least 2 Å for each metal. Elements past Kr have def2's scalar-relativistic core potentials, and there is no other relativity, no spin–orbit coupling and no counterpoise correction. The second continuum is C-PCM, with 1.2 times the van der Waals radii (1.32 Å for H, and at least 2.4 Å for metals) and no surface tensions. The values in a vacuum are on the same structures. There most ions with two or more negative charges don't bind their last electrons, which only the basis holds in. CCSD(T) is a composite estimate of its basis limit in a vacuum, with ωB97M-V's solvation energy added: Hartree–Fock in quadruple zeta, MP2's correlation extrapolated from triple and quadruple zeta (both by PySCF), and Psi4's DLPNO-CCSD(T) less its local MP2 in triple zeta, with its normal cut-offs, but for a tight one on pairs and looser ones on triples. The bases are jun-cc-pV(n+d)Z for H, B to F and Al to Cl, cc-pwCVnZ for the d block, and aug-cc-pwCVnZ less its highest diffuse shell for the heavier p block, with core potentials from Cu on. The d block's outer cores and the heavier p block's d shells are correlated, and other cores are frozen. On 14 small reactions of ours, the local approximation was 0.014 eV (0.6% of their mean size) from canonical CCSD(T) on average, and at most 0.04 eV (3%), and bound every complex a little too weakly.", "water": "With outer waters, a water molecule's chemical potential is the step from (H₂O)₁₂ to (H₂O)₁₃, by the means of about 16 searches of each. Without them, it's that of one molecule in the continuum, at 55.34 mol/L.", "properties": "Charges, spins and Wiberg's bond orders are of ωB97M-V's orbitals in SMD, in intrinsic atomic orbitals that are built on the free atoms' Hartree–Fock orbitals. The frontier levels are that calculation's too, where the lowest empty one is often a diffuse state, and the dipole is about the centre of mass.", "tests": "Of 464 species that were searched again with twice the starts, 13 came out over 14 kJ/mol lower with outer waters, which is 2.5 powers of ten in a constant, and 13 as much higher. The largest fall was 25 kJ/mol. Of 925 searches of outer waters on ions that had several, 1 ended over 25 kJ/mol above their middle one, or the lower of two. Such a stray is left out, but wouldn't be noticed in a complex with a ligand, which nearly always has only one. In 189 reactions with no outer waters, ωB97M-V/def2-QZVPPD was 2.9 kJ/mol from the main method on average (4.2% of their free energies' mean size). In 189 reactions with no outer waters, ωB97M-V by Psi4 was 0.9 kJ/mol from the main method on average (1.3% of their free energies' mean size).", "runs": "The runs below include those on rival forms, whose warnings needn't apply to the forms that are used."}, "doubts": ["Some of these results are doubtful; see the notes after them."], "results": [{"model": "with 12 outer waters", "equation": "[Cu(H₂O)₄]⁺ + C₄H₄NO₂⁻ ⇌ [Cu(C₄H₄NO₂)(H₂O)] + 3 H₂O", "known_error": "Against 553 binding constants that were measured, or follow from measured constants, ωB97M-V's values with 12 outer waters were 2.5 powers of ten off on average (50% of their mean size), with a mean error of +1.8. The other methods' average misses were: PBE0-D3(BJ) 3.3, r²SCAN-D4 2.9, CCSD(T) 2.5 (on 131). Between like-charged cases that differ only in the ion or the ligand, the 2741 changes were off by 67% of their measured mean size, and 92% of the 1754 of a power of ten or more had the right sign. Within one oxidation state, the 2708 changes were off by 67% of their measured mean size, and 92% of the 1736 of a power of ten or more had the right sign. The check of ωB97M-V, whose marks were 2 powers of ten, 50% and 85%, was missed. For the 270 with a ligand that we class, like this one, as binding by one donor, the mean error was +0.3, with a standard deviation of 1.9. For the 47 with this case's charges, the mean error was +0.0, with a standard deviation of 2.1. For the 5 with this ion, the mean error was −1.1, with a standard deviation of 1.3. Too few have this ligand to give an error for those.", "scatter": "Independent searches of one solute's outer waters scatter by about 6 kJ/mol, which here is a standard deviation of about 1.4 in the value.", "log₁₀ K of binding": {"ωB97M-V": 8.2, "PBE0-D3(BJ)": 10.6, "r²SCAN-D4": 11.1, "CCSD(T)": 12.8}, "agreement": "The 4 methods agree in sign, and span 4.6, or 56% of ωB97M-V's value. They share the structures and the model of the water, whose errors aren't in that spread."}, {"model": "with no outer waters", "equation": "[Cu(H₂O)₄]⁺ + C₄H₄NO₂⁻ ⇌ [Cu(C₄H₄NO₂)(H₂O)] + 3 H₂O", "known_error": "Against 553 binding constants that were measured, or follow from measured constants, ωB97M-V's values with no outer waters were 9.3 powers of ten off on average (185% of their mean size), with a mean error of +9.3. The other methods' average misses were: PBE0-D3(BJ) 10.0, r²SCAN-D4 10.1, LC-ωPBE-D3(BJ) 10.4, CCSD(T) 9.1 (on 188). Between like-charged cases that differ only in the ion or the ligand, the 2741 changes were off by 121% of their measured mean size, and 93% of the 1754 of a power of ten or more had the right sign. Within one oxidation state, the 2708 changes were off by 120% of their measured mean size, and 93% of the 1736 of a power of ten or more had the right sign. The check of ωB97M-V, whose marks were 2 powers of ten, 50% and 85%, was missed. For the 270 with a ligand that we class, like this one, as binding by one donor, the mean error was +6.9, with a standard deviation of 5.1. For the 47 with this case's charges, the mean error was +7.4, with a standard deviation of 4.2. For the 5 with this ion, the mean error was +1.9, with a standard deviation of 2.8. Too few have this ligand to give an error for those.", "log₁₀ K of binding": {"ωB97M-V": 12.1, "PBE0-D3(BJ)": 13.3, "r²SCAN-D4": 13.7, "LC-ωPBE-D3(BJ)": 14.5, "CCSD(T)": 16.6}, "agreement": "The 5 methods agree in sign, and span 4.5, or 37% of ωB97M-V's value. They share the structures and the model of the water, whose errors aren't in that spread.", "in_another_continuum": {"ωB97M-V in C-PCM": 12.9}}], "free_energy's_parts_kJ_per_mol": {"ωB97M-V energy in a vacuum": -403.3, "ωB97M-V SMD solvation": 360.6, "B3LYP-D4 nuclear motion, with spin and symmetry": -26.4, "total with no outer waters": -69.0, "ωB97M-V change to the model with outer waters": 22.0, "total with 12 outer waters": -47.0}, "species": [{"species": "[Cu(H₂O)₄]⁺", "spin": "singlet", "coordination_number": 4, "shape": "tetrahedral", "bonds_to_the_centre": [{"donor": "H₂O", "B3LYP-D4_lengths_Å": [2.13, 2.135, 2.158, 2.171], "ωB97M-V_bond_orders": [0.12, 0.11, 0.1, 0.1]}], "ωB97M-V_charges_e": {"Cu": 0.76, "H₂O, on average": 0.06}, "most_positive_proton": {"on": "O", "ωB97M-V_charge_e": 0.43, "B3LYP-D4_bond_length_Å": 0.97}, "ωB97M-V_levels_eV": {"highest filled": -8.526, "lowest empty": 0.333}, "ωB97M-V_dipole_D": 4.19, "ωB97M-V_SMD_solvation_energy_kJ_per_mol": -285.2, "CCSD_T1_diagnostic": 0.0129, "B3LYP-D4_zero_point_energy_kJ_per_mol": 247.7, "B3LYP-D4_symmetric_stretch_of_the_bonds_to_the_centre_cm⁻¹": 277, "symmetry_number": 12, "searched": {"relaxations by the learned potential": 264, "constitutions ranked by DFT": 9, "forms that DFT began to relax": 6}, "other_forms": [{"form": "[Cu(H₂O)₃]⁺", "spin": "singlet", "shape": "T-shaped", "donors": {"H₂O": 3}, "free_energy_above_it_with_no_outer_waters_kJ_per_mol": {"ωB97M-V": -3.2, "PBE0-D3(BJ)": -3.8, "r²SCAN-D4": -4.4, "LC-ωPBE-D3(BJ)": -6.5}}, {"form": "[Cu(H₂O)₂]⁺", "spin": "singlet", "shape": "linear", "donors": {"H₂O": 2}, "free_energy_above_it_with_no_outer_waters_kJ_per_mol": {"ωB97M-V": -0.9, "PBE0-D3(BJ)": -2.3, "r²SCAN-D4": 0.8, "LC-ωPBE-D3(BJ)": -6.2}}], "forms_compared_with_outer_waters": {"about": "Each is from its own search, and as DFT left it. Their free energies are by ωB97M-V and the learned potential's vibrations, and are unsure by about 10 kJ/mol. ", "forms": [{"form": "[Cu(H₂O)₄]⁺", "spin": "singlet", "shape": "tetrahedral", "donors": {"H₂O": 4}, "free_energy_kJ_per_mol": 0}, {"form": "[Cu(H₂O)₃]⁺", "spin": "singlet", "shape": "trigonal planar", "donors": {"H₂O": 3}, "free_energy_kJ_per_mol": 6}]}, "its_clusters_with_outer_waters": [{"hydrogen_bonds_given_to_the_outer_waters": 8, "hydrogen_bonds_taken_from_them": 4, "ωB97M-V_charge_on_them_e": 0.31, "B3LYP-D4_bonds_to_the_centre_Å": {"H₂O": [2.062, 2.175, 2.176, 2.201]}, "ωB97M-V_chemical_potential_less_that_with_no_outer_waters_kJ_per_mol": -1.8}, {"hydrogen_bonds_given_to_the_outer_waters": 8, "hydrogen_bonds_taken_from_them": 4, "ωB97M-V_charge_on_them_e": 0.32, "B3LYP-D4_bonds_to_the_centre_Å": {"H₂O": [2.064, 2.183, 2.183, 2.208]}, "ωB97M-V_chemical_potential_less_that_with_no_outer_waters_kJ_per_mol": -3.8}]}, {"species": "C₄H₄NO₂⁻", "spin": "singlet", "ωB97M-V_most_negative_donor's_charge_e": -0.7, "ωB97M-V_levels_eV": {"highest filled": -9.296, "lowest empty": 1.234}, "ωB97M-V_dipole_D": 8.16, "ωB97M-V_SMD_solvation_energy_kJ_per_mol": -280.3, "CCSD_T1_diagnostic": 0.0166, "B3LYP-D4_zero_point_energy_kJ_per_mol": 205.7, "symmetry_number": 2, "searched": {"relaxations by the learned potential": 132, "constitutions ranked by DFT": 1, "forms that DFT began to relax": 1}, "its_clusters_with_outer_waters": [{"hydrogen_bonds_given_to_the_outer_waters": 0, "hydrogen_bonds_taken_from_them": 6, "ωB97M-V_charge_on_them_e": -0.41, "ωB97M-V_chemical_potential_less_that_with_no_outer_waters_kJ_per_mol": -4.5}, {"hydrogen_bonds_given_to_the_outer_waters": 0, "hydrogen_bonds_taken_from_them": 6, "ωB97M-V_charge_on_them_e": -0.41, "ωB97M-V_chemical_potential_less_that_with_no_outer_waters_kJ_per_mol": -7.5}, {"hydrogen_bonds_given_to_the_outer_waters": 0, "hydrogen_bonds_taken_from_them": 6, "ωB97M-V_charge_on_them_e": -0.41, "ωB97M-V_chemical_potential_less_that_with_no_outer_waters_kJ_per_mol": -3.2}]}, {"species": "[Cu(C₄H₄NO₂)(H₂O)]", "spin": "singlet", "coordination_number": 2, "shape": "linear", "opposite_each_other": ["H₂O and amide N of C₄H₄NO₂"], "bonds_to_the_centre": [{"donor": "amide N of C₄H₄NO₂", "B3LYP-D4_lengths_Å": [1.879], "ωB97M-V_bond_orders": [0.32]}, {"donor": "H₂O", "B3LYP-D4_lengths_Å": [1.928], "ωB97M-V_bond_orders": [0.18]}], "ωB97M-V_charges_e": {"Cu": 0.68, "C₄H₄NO₂": -0.79, "H₂O": 0.11}, "most_positive_proton": {"on": "O", "ωB97M-V_charge_e": 0.447, "B3LYP-D4_bond_length_Å": 0.973}, "ωB97M-V_levels_eV": {"highest filled": -9.335, "lowest empty": 0.622}, "ωB97M-V_dipole_D": 6.34, "ωB97M-V_SMD_solvation_energy_kJ_per_mol": -112.6, "CCSD_T1_diagnostic": 0.0178, "B3LYP-D4_zero_point_energy_kJ_per_mol": 275.5, "symmetry_number": 1, "searched": {"relaxations by the learned potential": 220, "constitutions ranked by DFT": 16, "forms that DFT began to relax": 9}, "other_forms": [{"form": "[Cu(C₄H₄NO₂)(H₂O)₂]", "spin": "singlet", "shape": "T-shaped", "donors": {"amide N of C₄H₄NO₂": 1, "H₂O": 2}, "free_energy_above_it_with_no_outer_waters_kJ_per_mol": {"ωB97M-V": 4.6, "PBE0-D3(BJ)": 4.0, "r²SCAN-D4": -1.4, "LC-ωPBE-D3(BJ)": 7.4}}], "B3LYP-D4_harmonic_wavenumbers_cm⁻¹": "35i 67 68 94 120 148 226 233 419 441 472 565 570 576 639 666 685 825 920 1004 1016 1017 1143 1224 1262 1265 1308 1380 1396 1409 1585 1625 1741 3067 3073 3117 3126 3734 3800", "B3LYP-D4_atoms_Å": "Cu 0.000 0.000 0.000; O -1.628 -2.407 1.280; C -1.626 -1.374 1.953; C -2.319 -1.201 3.294; C -2.007 0.244 3.686; C -1.163 0.761 2.532; O -0.694 1.898 2.449; N -0.988 -0.216 1.583; H -1.923 -1.947 3.999; H -3.394 -1.405 3.170; H -1.430 0.336 4.619; H -2.900 0.879 3.788; O 0.967 0.224 -1.653; H 1.517 1.023 -1.715; H 1.546 -0.516 -1.906", "forms_compared_with_outer_waters": {"about": "Each is from its own search, and as DFT left it. Their free energies are by ωB97M-V and the learned potential's vibrations, and are unsure by about 10 kJ/mol. ", "forms": [{"form": "[Cu(C₄H₄NO₂)(H₂O)]", "spin": "singlet", "shape": "linear", "donors": {"amide N of C₄H₄NO₂": 1, "H₂O": 1}, "free_energy_kJ_per_mol": 0}, {"form": "[Cu(C₄H₄NO₂)(H₂O)₂]", "spin": "singlet", "shape": "T-shaped", "donors": {"amide N of C₄H₄NO₂": 1, "H₂O": 2}, "free_energy_kJ_per_mol": 20}]}, "its_clusters_with_outer_waters": [{"hydrogen_bonds_given_to_the_outer_waters": 2, "hydrogen_bonds_taken_from_them": 4, "ωB97M-V_charge_on_them_e": 0.01, "B3LYP-D4_bonds_to_the_centre_Å": {"amide N of C₄H₄NO₂": [1.884], "H₂O": [1.909]}, "ωB97M-V_chemical_potential_less_that_with_no_outer_waters_kJ_per_mol": -13.0}], "the_first_cluster's_B3LYP-D4_atoms_Å": "Cu 0.000 0.000 0.000; O -1.962 -1.991 1.448; C -2.292 -0.797 1.541; C -3.527 -0.300 2.261; C -3.484 1.213 2.047; C -2.220 1.427 1.237; O -1.814 2.523 0.838; N -1.582 0.234 0.997; H -3.468 -0.600 3.319; H -4.414 -0.788 1.831; H -3.413 1.793 2.979; H -4.342 1.605 1.480; O 1.528 -0.299 -1.106; H 2.384 -0.372 -0.581; H 1.417 -1.163 -1.592; O -1.444 -3.064 -1.099; H -1.685 -3.998 -1.002; H -1.558 -2.680 -0.201; O 2.215 -0.482 2.619; H 1.839 0.389 2.901; H 2.729 -0.297 1.798; O 1.153 1.944 3.256; H 1.723 2.481 3.826; H 1.116 2.429 2.390; O 0.869 3.223 0.877; H -0.060 2.954 0.706; H 1.387 2.937 0.087; O 3.706 -0.317 0.324; H 4.321 0.407 0.077; H 4.215 -1.156 0.470; O 2.351 2.463 -1.360; H 2.033 1.553 -1.513; H 3.283 2.347 -1.076; O 1.050 -2.718 -2.099; H 0.117 -2.876 -1.796; H 1.080 -2.961 -3.037; O 2.280 -3.881 0.172; H 1.673 -3.478 0.842; H 1.957 -3.535 -0.686; O 4.104 -2.192 3.651; H 3.655 -2.920 4.107; H 3.388 -1.552 3.423; O 0.708 -2.713 2.097; H -0.194 -2.457 1.818; H 1.172 -1.863 2.290; O 4.678 -2.763 0.951; H 3.854 -3.212 0.639; H 4.542 -2.655 1.920; O 5.003 1.993 -0.468; H 5.336 2.568 0.239; H 5.709 1.978 -1.134"}], "notes_on_the_results": {"doubts": ["C₄H₄NO₂⁻: In a cluster with outer waters: It has an imaginary wavenumber of 110i cm⁻¹, which was counted as real, so it may not be a minimum."]}, "run_times": ["a search by a learned potential (OrbMol-v2, with a cheap continuum), with single points by B3LYP-D4 in C-PCM water in PySCF, 3 runs (3 to 16 atoms): 18 to 95 s each on 8 vCPUs (AMD EPYC).", "relaxation of the likeliest forms by B3LYP-D4 in C-PCM water, in PySCF, 3 runs (3 to 13 atoms): 17 to 305 s each on 4 vCPUs (AMD EPYC).", "a search by a learned potential (OrbMol-v2, with a cheap continuum), with single points and forces by B3LYP-D4 in C-PCM water in PySCF (13 atoms): 83 s on 8 vCPUs (AMD EPYC).", "vibrations by B3LYP-D4 in C-PCM water, in PySCF, 5 runs (3 to 13 atoms): 5 to 208 s each on 4 vCPUs (AMD EPYC).", "def2-TZVPD single points in PySCF, in four functionals in SMD water, and in ωB97M-V also in C-PCM and a vacuum, 9 runs (3 to 18 atoms): 11 to 617 s each on 4 vCPUs (AMD EPYC).", "a search of outer waters by a learned potential (OrbMol-v2, with a cheap continuum), 10 runs (46 to 57 atoms): 560 to 968 s each on 32 vCPUs (AMD EPYC, Intel Xeon).", "relaxation with outer waters by B3LYP-D4 in C-PCM water, in PySCF, 10 runs (46 to 57 atoms): 387 to 1,548 s each on 16 vCPUs (AMD EPYC, Intel Xeon).", "def2-TZVPD single points in PySCF, in three functionals in SMD water, 8 runs (46 to 51 atoms): 637 to 1,025 s each on 16 vCPUs (AMD EPYC, Intel Xeon).", "vibrations with outer waters by B3LYP-D4 in C-PCM water, in PySCF, 9 runs (47 to 51 atoms): 1,102 to 1,686 s each on 32 vCPUs (AMD EPYC).", "a search by a learned potential (OrbMol-v2, with a cheap continuum), with single points and forces by B3LYP-D4 in C-PCM water in PySCF (21 atoms): 343 s on 16 vCPUs (AMD EPYC).", "relaxation of the likeliest forms by B3LYP-D4 in C-PCM water, in PySCF (21 atoms): 822 s on 8 vCPUs (AMD EPYC).", "vibrations by B3LYP-D4 in C-PCM water, in PySCF, 2 runs (15 to 18 atoms): 142 to 206 s each on 16 vCPUs (AMD EPYC).", "a search for forms with more bound waters by a learned potential (OrbMol-v2, with a cheap continuum), with single points by B3LYP-D4 in C-PCM water in PySCF (21 atoms): 73 s on 8 vCPUs (AMD EPYC).", "def2-TZVPD single points in PySCF, in three functionals in SMD water, 2 runs (54 to 57 atoms): 828 to 1,092 s each on 32 vCPUs (AMD EPYC)."]}